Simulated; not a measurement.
{"property": "adsorption energy", "adsorbate": "SiMe3(NMe2)", "adsorbate_name": "(dimethylamino)trimethylsilane", "adsorbate_formula": "C5H15NSi", "surface": "bare Ag(111)", "series": ["Adsorption of SiMe3(NMe2) on the close-packed faces of bare metals, changing the metal"], "definition": "The energy of the slab with one adsorbate, less those of the relaxed clean slab and the free adsorbate, so that a negative one means binding. It has no zero-point, thermal or spin–orbit term.", "method": "Plane-wave PAW DFT, with a dipole correction and Gaussian smearing of 0.2 eV, extrapolated to none. r²SCAN+rVV10 relaxed the slabs at a cutoff of 570 eV with a shifted 2×2 mesh, and their energies are single points with a shifted 4×4 mesh. rev-vdW-DF2 and vdW-DF2 each relaxed the lowest structure and its references again, with no search of its own (so a looser form may be lower in it) and with the slab scaled to its own lattice, at 510 eV (570 for vdW-DF2). The free adsorbate is in a box, at Γ with 0.01 eV of smearing, relaxed from a conformer that the learned potential OrbMol chose. The DFT code's cutoffs are the middle of a smooth edge, and its single points have its search for lower electronic states. The slab's runs have no spin.", "slab": "The slab was cut from the bulk crystal, with 4 atomic layers. The lowest 2 are held at the bulk's places. Its cell has 64 Ag, and one adsorbate on one side, which is 0.87 per nm².", "search": "The learned potential PET-MAD with D3 and another learned potential proposed poses from 240 starts and 48 further moves. DFT took a few steps in 10 trials, and went on to relax 3. The search was for the whole molecule, and didn't look for its reactions, whose products may lie much lower. Starts were put in contact, so a barrier may lie between the gas and a structure here.", "known_errors": "Against 16 measured energies of NH₃ and small organic molecules on Cu, Ag, Au and Pt, r²SCAN+rVV10 failed our check. It missed them by 0.22 eV on average (31% of their mean), always binding too strongly, and changes between like cases by 0.22 eV (42%). The other methods' errors in the energies were 11% in rev-vdW-DF2, 34% in vdW-DF2 and 55% in RPBE (4 cases). None of those adsorbates had Si. Against the RPA on its own structures, on Cu, Ru, Mo and TiN, r²SCAN+rVV10 bound molecules more strongly by 0.42 eV on average (44%, in 38 cases), and atoms and radicals by 0.45 eV (12%, in 17). rev-vdW-DF2 did so by 21% and 13%. In 70 random cases, two searches that were at least as thorough as this one differed by over 0.05 eV in five (by up to 1.2 eV, or about 50%), and in a sixth only one of them found a minimum with the molecule whole. So a lower structure is missed in a few per cent or more. In 25 cases, 1.3 to 2 times the area moved the energy by 0.02 eV on average (1%), and 0.19 at most. On ten metallic faces two more held layers moved CO's and O's energies by 0.06 eV on average (2%), and by 0.13 at most.", "adsorption_energy_eV": {"r²SCAN+rVV10": -0.87, "rev-vdW-DF2": -0.65, "vdW-DF2": -0.57}, "agreement": "The 3 functionals agree on the sign. They span 0.30 eV, or 34% of r²SCAN+rVV10's value.", "log10_of_the_desorption_rate_per_s": {"about": "Only an estimate, which takes the binding energy for the barrier. Its prefactor of 1e16 per second is assumed, and could be off by two or three powers of ten. Each 0.1 eV of error in the energy is about another, and r²SCAN+rVV10 mostly binds too strongly, so the true rate is probably higher, and may lie outside the range. A reaction may come first.", "150 °C": {"r²SCAN+rVV10": 6, "range_over_the_functionals": [6, 9]}, "300 °C": {"r²SCAN+rVV10": 8, "range_over_the_functionals": [8, 11]}}, "in_r²SCAN+rVV10": {"geometry": {"about": "A bond here is a distance within 0.4 Å of the sum of two covalent radii, or 0.3 Å with H, and a partial one within about 0.7 Å.", "binding": "Its N is near enough to the surface's Ag for a long or partial bond.", "bonds_to_the_surface": {"adsorbate N (which had bonds to 2 C and 1 Si) to surface Ag": {"ang": [2.71], "bond_index_ICOBI": [0.09]}}, "height_of_its_lowest_N_over_the_outermost_Ag_ang": 2.85, "its_most_changed_bonds_free_and_adsorbed_ang": {"Si–N": [[1.735, 1.78]], "C–N": [[1.449, 1.468], [1.449, 1.467]]}, "angles_free_and_adsorbed_deg": {"at its bonded N": [[111.6, 120.0, 120.1], [109.0, 112.5, 112.9]]}, "largest_move_in_the_slab_but_for_H_ang": {"Ag": 0.15}, "shortest_distance_to_its_periodic_images_ang": 6.24}, "parts_of_the_energy_eV": {"straining_the_slab": 0.05, "straining_the_adsorbate": 0.1, "between_its_periodic_images_without_the_slab": 0.0, "joining_the_two_in_those_shapes": -1.02}, "rVV10's_term_within_the_whole_eV": -0.57, "bader_charges_e": {"net_on_the_adsorbate's_atoms": -0.01, "at_its_closest_bonds_before_and_after": {"adsorbate N (which had bonds to 2 C and 1 Si)": [-1.51, -1.44], "surface Ag": [-0.02, 0.08]}}, "dipole_of_the_free_adsorbate_debye": 0.21, "work_function_clean_and_covered_eV": [4.51, 3.66], "d_band_centre_of_the_clean_site_from_the_fermi_level_eV": {"Ag": -4.39}, "structure": {"about": "In Å, from the slab's nearest atom, with z along the outward normal.", "cell_ang": [[11.53, 0.0, 0.0], [-5.765, 9.985, 0.0], [0.0, 0.0, 28.0]], "adsorbate": ["Si 1.86 1.34 3.80", "C 0.79 -0.09 3.28", "H 1.08 -0.47 2.29", "H 0.90 -0.91 3.99", "H -0.28 0.16 3.23", "C 3.66 0.96 3.52", "H 3.90 -0.04 3.89", "H 4.33 1.67 4.02", "H 3.92 0.98 2.45", "C 1.57 1.65 5.63", "H 2.09 2.54 5.99", "H 1.94 0.80 6.21", "H 0.51 1.77 5.86", "C 2.38 3.91 3.11", "N 1.44 2.80 2.88", "C 0.07 3.27 3.14", "H 3.39 3.61 2.84", "H 2.37 4.25 4.16", "H 2.10 4.77 2.49", "H -0.65 2.48 2.94", "H -0.17 4.11 2.48", "H -0.05 3.62 4.18"], "nearest_atoms_of_the_slab": ["Ag 0.00 0.00 0.00", "Ag 2.90 5.01 0.00", "Ag 0.01 5.01 0.00", "Ag 1.46 2.49 0.19", "Ag 2.91 -0.01 0.00", "Ag 4.36 2.50 0.01", "Ag -1.44 2.50 0.01", "Ag 1.46 -2.50 0.02", "Ag 5.79 0.00 0.03", "Ag 1.45 7.50 0.03", "Ag -2.87 5.00 0.03"]}}, "as_the_other_functionals_relaxed_it": {"rev-vdW-DF2": {"lattice_longer_by_percent": 0.8, "distance_from_its_N_to_Ag_ang": 2.86}, "vdW-DF2": {"lattice_longer_by_percent": 6.2, "binding": "No atom of it is within bonding distance of the surface, and it has no ordinary hydrogen bond.", "distance_from_its_H_to_Ag_ang": 2.7}}, "orbital_levels_from_the_vacuum_eV": {"about": "An empty level within 1.2 eV of the vacuum is left out.", "r²SCAN+rVV10": {"free_adsorbate": {"highest_filled": -4.97}}}, "runs_below": "They are those on the slab with its adsorbate, and any that ran out of memory. The references' had like inputs, and are left out with their warnings. The first steps were stopped after six on purpose, which the DFT code can call a failure.", "run_times": ["relaxations with a learned potential, and not DFT (86 atoms): 30 s on one shared H100.", "search for poses with the learned potential PET-MAD-S 1.6.0 and D3 (86 atoms): 972 s on 16 vCPUs (AMD EPYC).", "r²SCAN+rVV10 first steps from several poses in the DFT code, 3 runs (86 atoms): 568 to 1,295 s each on 8 vCPUs (AMD EPYC).", "r²SCAN+rVV10 relaxation, 2 runs (86 atoms): 299 to 410 s each on 8 vCPUs (AMD EPYC, Intel Xeon).", "r²SCAN+rVV10 single point, 4 runs (86 atoms): 231 to 780 s each on 16 vCPUs (AMD EPYC, Intel Xeon).", "rev-vdW-DF2 relaxation (86 atoms): 531 s on 8 vCPUs (Intel Xeon).", "rev-vdW-DF2 single point (86 atoms): 102 s on 16 vCPUs (AMD EPYC).", "vdW-DF2 relaxation (86 atoms): 917 s on 8 vCPUs (Intel Xeon).", "vdW-DF2 single point (86 atoms): 298 s on 16 vCPUs (Intel Xeon)."]}